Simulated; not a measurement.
{"formula": "YWO4", "space_group": "C2", "property": "spontaneous polarisation and its reversal", "method": {"name": "r²SCAN+U (U = 3 eV on W), by the Berry phase along a path from a relaxed non-polar structure, at 0 K", "program": "The DFT code, with our own scripts for that structure, the path, the branch and the barrier", "known_error": "In our tests on 22 ferroelectric phases, the polarisation at 0 K was typically 28% from the one measured at finite temperature and usually too high, by half or more in all five with barriers under 5 meV per atom. At worst it was 6.6 times the measured one in SrBi₂Ta₂O₉ and 3.5 times in Sn₂P₂S₆, or 1.9 and 2.3 times other published values, which we took up only after seeing those misses. No measurement tests the barrier or the field."}, "notes": ["The polarisation by this route is the change from the reference, a non-polar structure halfway to the reversed crystal, on the one branch that the Berry phase follows over 7 points of a path from there to the crystal, which are interpolated and not relaxed. It is the charge that this route carries, and one that moves other atoms, or turns whole molecules, can give another size or the opposite sign.", "The reference is the top of the path. Another route could be easier.", "References were sought only in the cell of the crystal's magnetic order. An antipolar order that needs a larger cell wasn't tried, and could lie far lower, even below the crystal.", "The values leave out spin–orbit coupling.", "The remaining notes are on the crystal's structure and ground state.", "The gap in r²SCAN+U may be too narrow, but a U on Mo or W can also open a gap in a crystal that is really a metal.", "The magnetic orders were compared without spin–orbit coupling, which is strong on W, and can change which is lowest.", "r²SCAN+U can choose the wrong magnetic order, or give one to a crystal that really has none."], "caution": "Some of these results are doubtful; see the notes after them.", "structure": {"cell": {"a": 6.908, "b": 10.954, "c": 5.079, "beta": 130.28}, "sites": [["Y", "2a", 0, 0, 0], ["Y", "2b", 0, 0.2693, 0.5], ["W", "2a", 0, 0.5343, 0], ["W", "2b", 0, 0.7272, 0.5], ["O", "4c", 0.147, 0.8394, 0.417], ["O", "4c", 0.1556, 0.4195, 0.8922], ["O", "4c", 0.235, 0.6654, 0.9513], ["O", "4c", 0.2421, 0.6066, 0.4748]], "relaxed_in": "r²SCAN+U (U = 3 eV on W)", "starting_structure": "a calculated one from the Alexandria database"}, "values": {"spontaneous_polarisation_μC_per_cm2": null, "switching_barrier_upper_bound_meV_per_atom": 204, "polar_well_depth_upper_bound_meV_per_atom": null, "ideal_switching_field_upper_bound_MV_per_cm": null, "polarisation_by_this_route_μC_per_cm2": 3.3, "its_components_along_the_axes_μC_per_cm2": {"b": -3.3}, "quanta_between_branches_μC_per_cm2": {"b": 120}, "shifts_along_the_polarisation_Å": {"Y1": 0.08, "Y2": -0.13, "W1": -0.29, "W2": 0.33, "O1": 0.44, "O2": -0.44, "O3": -0.32, "O4": 0.32}, "reference_band_gap_eV": 1.14, "reference_energy_above_the_crystal_meV_per_atom": null, "reference_structure": {"space_group": "I-4m2", "cell": {"a": 5.14, "c": 10.037}, "sites": [["Y", "2a", 0, 0, 0], ["Y", "2c", 0, 0.5, 0.25], ["W", "2b", 0, 0, 0.5], ["W", "2d", 0, 0.5, 0.75], ["O", "16j", 0.2218, 0.2434, 0.6215]]}}, "ground_state": {"method": "r²SCAN+U", "program": "dft", "energy_above_hull_meV_per_atom": 46, "magnetic_order": "antiferromagnetic"}, "notes_on_the_results": {"notes": ["The polarisation is given as this route's and not as the crystal's, since the route carries so little charge for its barrier that a field is unlikely to drive it.", "Relaxed with its symmetry held, the reference came out 204 meV per atom above the crystal. It is given with its own axes, origin and order of sites.", "The shifts of the crystal's sites run from the reference to the crystal, and are measured from the mean of the O atoms. The largest shift in any direction is 0.74 Å, of O.", "No switching field is given, since the polarisation, as interpolated over 4 even steps, grows only slowly along part of the path, or falls there.", "The path has a gap at every point that was calculated.", "Another reference, in space group F222, lies 438 meV per atom above the crystal. It gives no polarisation, since its moments aren't the crystal's.", "With a U this crystal's electrons have several states, which weren't searched again in the reference. That could therefore lie lower, so its energy, the well's depth and the field aren't given as values. Where a reference slides back into the crystal, it is relaxed again from a symmetric filling of the orbitals, which can leave it tens of meV per atom too high.", "The remaining notes are on the crystal's structure and ground state.", "Another structure of this formula, one built by analogy in space group P2/c, lies 42 meV per atom below the crystal."]}, "run_times": {"this_property": ["r²SCAN+U relaxation, 5 runs (24 atoms): from 13 s (60 k-points, 2 steps) to 1.8 min (60 k-points, spin-polarised, 10 steps) on 16 vCPUs, summing to 4.8 min.", "r²SCAN+U single point, 2 runs (24 atoms): 16 s (128 k-points) and 65 s (144 k-points, spin-polarised) on 16 vCPUs (Intel Xeon).", "r²SCAN+U single point (12 atoms, 245 k-points): 19 s on 4 vCPUs (Intel Xeon).", "r²SCAN+U single point with band energies, 3 runs: from 18 s (12 atoms, 245 k-points, bands at 224 k-points) to 52 s (24 atoms, 144 k-points, bands at 10 k-points, spin-polarised) on 16 vCPUs, summing to 1.7 min.", "r²SCAN+U single point with band energies, 2 runs (12 atoms, 245 k-points): 32 s (bands at 17 k-points) and 38 s (bands at 16 k-points) on 4 vCPUs (Intel Xeon).", "r²SCAN+U single point with Berry-phase polarisation (24 atoms, 4×4×4 k-mesh, spin-polarised): 1.9 min on 4 vCPUs (Intel Xeon).", "r²SCAN+U single point with Berry-phase polarisation, 6 runs (24 atoms, 4×4×4 k-mesh, spin-polarised): 19 to 49 s each on 16 vCPUs (Intel Xeon), summing to 3.6 min.", "Together these used 3.3 vCPU-hours."]}}